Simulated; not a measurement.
{"formula": "CmP3O9", "space_group": "C222_1", "property": "band gap", "method": {"name": "HSE06, without phonons or spin–orbit coupling, but for the values that name the coupling", "program": "dft", "known_error": "We have no test on such magnets, and in our tests on four magnetic dioxides of actinides HSE06 missed the measured gap by 0.3 eV on average."}, "notes": ["HSE06's band edges were sought on its k-mesh, at points where the ground state's bands lie at or near their edges, and where its own levels pointed to a narrower gap. So a place that symmetry doesn't fix is usually taken from those bands, and is only rough.", "That is with the moments along c, and is only an estimate, since a magnet's band edges may be other states in the two methods.", "Coordinates of k are in the reciprocal axes of the conventional cell.", "The remaining notes are on the crystal's structure and ground state.", "Nearly all the compounds of Cm from which the hull is built are copies of like elements' compounds, so a missing competing phase is likelier than usual.", "r²SCAN can choose the wrong magnetic order, or give one to a crystal that really has none."], "structure": {"cell": {"a": 8.543, "b": 11.172, "c": 7.292}, "sites": [["Cm", "4a", 0.1242, 0, 0], ["P", "4a", 0.7483, 0, 0], ["P", "8c", 0.0105, 0.3251, 0.454], ["O", "4b", 0, 0.3762, 0.25], ["O", "8c", 0.0195, 0.1948, 0.0397], ["O", "8c", 0.1378, 0.3909, 0.9552], ["O", "8c", 0.1538, 0.0205, 0.6686], ["O", "8c", 0.1557, 0.373, 0.5376]], "relaxed_in": "r²SCAN", "starting_structure": "a guess, made by putting other elements into another crystal's structure, with its cell estimated from like compounds, by learned potentials and a fit to DFT's volumes"}, "values": {"band_gap_eV": 7.23, "gap_type": "indirect", "valence_top_at": "near k = (0.67, 0, 0)", "conduction_bottom_at": "Γ", "least_direct_gap_eV": 7.27, "least_direct_gap_at": "Γ", "band_gap_with_spin_orbit_eV": 6.33}, "ground_state": {"method": "r²SCAN", "program": "dft", "energy_above_hull_meV_per_atom": 0, "band_gap_eV": 4.76, "band_gap_with_spin_orbit_eV": 3.86, "magnetic_order": "antiferromagnetic"}, "notes_on_the_results": {"notes": ["The gap with spin–orbit coupling is HSE06's, less the 0.90 eV that the coupling takes from the gap in r²SCAN on this structure."]}, "run_times": {"this_property": ["HSE06 single point with band energies (26 atoms, 3×3×3 k-mesh, bands at 6 k-points, spin-polarised): 4.6 min on 16 vCPUs (AMD EPYC)."]}}